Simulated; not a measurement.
{"formula": "LiBa3IrO6", "space_group": "C2/c", "property": "altermagnetism and spin splitting", "method": {"name": "r²SCAN", "program": "dft", "known_error": "Its classing of a given order agreed with a second analysis for all 137 antiferromagnets in our tests, so it is as sure as the calculated order and structure."}, "notes": ["These values belong to the calculated collinear order, which may well not be the real one, and another order would have others.", "The values leave out spin–orbit coupling.", "The remaining notes are on the crystal's structure and ground state.", "The magnetic orders were compared without spin–orbit coupling, which is strong on Ir, and can change which is lowest.", "r²SCAN can choose the wrong magnetic order, or give one to a crystal that really has none."], "caution": "Some of these results are doubtful; see the notes after them.", "structure": {"cell": {"a": 9.511, "b": 10.145, "c": 7.099, "beta": 93.5}, "sites": [["Li", "4e", 0, 0.7359, 0.25], ["Ba", "4e", 0, 0.3941, 0.25], ["Ba", "8f", 0.1834, 0.0721, 0.3971], ["Ir", "4c", 0.25, 0.25, 0], ["O", "8f", 0.0788, 0.1591, 0.0552], ["O", "8f", 0.1312, 0.4051, 0.9096], ["O", "8f", 0.2205, 0.1845, 0.7305]], "relaxed_in": "r²SCAN", "starting_structure": "a calculated one from the Open Quantum Materials Database"}, "values": {"is_altermagnet": false, "largest_spin_moment_within_a_sphere_μB": 0.8, "best_other_order_less_best_altermagnet_meV_per_magnetic_atom": -0.4}, "ground_state": {"method": "r²SCAN", "program": "dft", "energy_above_hull_meV_per_atom": 0, "magnetic_order": "antiferromagnetic", "kind_of_order_is_decided_in_this_method": false}, "notes_on_the_results": {"notes": ["In the calculated order, spins are opposed in all of the Ir–Ir pairs at 5.76 Å and in all at 6.10 Å. The real crystal's pattern can be another.", "It isn't an altermagnet, since a translation takes one spin's atoms to the other's, which makes the two spins' bands the same at every k-point. Of the orders that were searched, the best altermagnet lies within 1 meV per Ir of it, which is too close to rank.", "The remaining notes are on the crystal's structure and ground state.", "The crystal's relaxation began in space group R-3c with 22 atoms in the primitive cell, and didn't keep that symmetry.", "Against the structure on which the magnetic orders were first compared, the lowest one's relaxation strains the crystal by up to 1.7% and shifts atoms by up to 0.14 Å.", "Without a U, the gap in r²SCAN of a compound with moments on an open d shell can be several times too narrow.", "By the formula's charges, its Ir has four 5d electrons, and in an octahedron spin–orbit coupling usually leaves such an ion with no moment (J = 0). So the real crystal may well have no moments on Ir, and no order of them. In our tests K₂OsBr₆ and Ba₂YIrO₆ kept their moments even with the coupling, though both are really non-magnetic (Warzanowski et al., doi:10.1103/PhysRevB.108.125120, 2023; and Hammerath et al., arXiv:1707.06027, 2017)."]}}